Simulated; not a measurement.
{"formula": "TaOF3", "space_group": "Cmcm", "property": "dielectric response", "method": {"name": "r²SCAN perturbation theory for the field, and r²SCAN+rVV10 finite displacements for the vibrations, at 0 K", "program": "dft", "known_error": "In our tests against measurements, in r²SCAN, electronic permittivities under 5, in transition metals' compounds, were typically 10% off (4 crystals), and static ones from 20 to 40 were 16% off (20, mostly measured at room temperature)."}, "notes": ["The indices and the reflectance, at normal incidence, hold well below the gap and above the vibrations, and the polarisability is by Clausius and Mossotti's relation. A single permittivity is a mean over directions, and the single index and the reflectance follow from the mean electronic permittivity. The principal indices are listed lowest first, and the birefringence is their spread.", "Tensors have x along a and y in the plane of a and b, and a Born tensor is that of the atom at its site's listed position, with a row for each direction of the field. An element's sites are numbered in the structure's order.", "The listed frequencies are harmonic, at Γ and transverse, with each degenerate set given once. Stability away from Γ wasn't calculated.", "The values leave out spin–orbit coupling.", "The remaining notes are on the crystal's structure and ground state.", "In a wide-gap oxide of Ti, V, Nb, Ta, Mo or W, the gap in r²SCAN+rVV10 is typically 0 to 15% below the measured edge of absorption, by our tests."], "values": {"static_permittivity": 21.2, "electronic_permittivity": 3.1, "ionic_permittivity": 18.1, "refractive_index": 1.76, "principal_refractive_indices": [1.633, 1.751, 1.891], "birefringence": 0.258, "reflectance_below_the_gap": 0.076, "electronic_polarisability_Å3_per_formula_unit": 6.29, "static_permittivity_tensor": [[4.7, 0, 0], [0, 18.1, 0], [0, 0, 40.8]], "electronic_permittivity_tensor": [[2.67, 0, 0], [0, 3.07, 0], [0, 0, 3.58]], "born_charges_e": [{"site": "Ta", "mean": 6.46, "tensor": [[5.15, 0, 0], [0, 6.53, 0], [0, 0, 7.71]]}, {"site": "O", "mean": -2.68, "tensor": [[-0.79, 0, 0], [0, -2.73, -2.05], [0, -3.07, -4.53]]}, {"site": "F1", "mean": -1.59, "tensor": [[-0.57, 0, 0], [0, -2.33, 1.5], [0, 1.24, -1.86]]}, {"site": "F2", "mean": -1.1, "tensor": [[-1.89, -0.32, 0], [-0.4, -0.73, 0], [0, 0, -0.66]]}], "infrared_active_frequencies_cm-1": [81, 102, 123, 129, 195, 201, 291, 343, 358, 453, 459, 609, 636, 679, 993], "permittivity_that_each_adds": [0.23, 9.77, 2.96, 0.01, 1.12, 1.03, 0.32, 0.02, 0.16, 0.5, 0.59, 0.33, 0.09, 0.87, 0.1], "other_optical_frequencies_cm-1": [88, 109, 157, 207, 239, 249, 251, 274, 302, 311, 624, 664], "highest_polar_longitudinal_frequency_cm-1": 1060}, "structure": {"cell": {"a": 8.191, "b": 5.57, "c": 5.6}, "sites": [["Ta", "4c", 0, 0.2239, 0.25], ["O", "4a", 0, 0, 0], ["F", "4b", 0, 0.5, 0], ["F", "8g", 0.2245, 0.2899, 0.25]], "relaxed_in": "r²SCAN+rVV10", "starting_structure": "a calculated one from the Open Quantum Materials Database"}, "ground_state": {"method": "r²SCAN+rVV10", "program": "dft", "energy_above_hull_meV_per_atom": 0, "magnetic_order": "none"}, "notes_on_the_results": {"notes": ["Light that passes straight through the layers has indices of 1.751 and 1.891, which differ by 0.140.", "For a field straight across the layers the static permittivity is 4.70. Of the 18.1 that the ions add to the mean permittivity, 9.77 comes from the vibration at 102 cm⁻¹ (kinetic energy 73% F and 23% Ta) and 2.96 from that at 123 cm⁻¹ (85% F and 14% Ta). The lowest vibration that adds 0.1 or more is at 81 cm⁻¹ (74% F and 25% O), and adds 0.23. The polar vibrations' mean frequency, weighted by what each adds and taken over inverse squares, is 121 cm⁻¹.", "The lowest optical vibration's kinetic energy is 74% F and 25% O, and the highest one's 89% O and 10% F.", "The structure's symmetry forbids piezoelectricity."]}, "run_times": {"this_property": ["r²SCAN+rVV10 finite-difference Γ-point phonons with their ground state (10 atoms, 72 k-points): 20 s on 16 vCPUs (AMD EPYC).", "r²SCAN DFPT permittivity and Born charges with their ground state (10 atoms, 72 k-points, further k-points of its own for the field's response): 10 s on 16 vCPUs (AMD EPYC).", "Together these used 8.0 vCPU-minutes."]}}